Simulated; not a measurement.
{"formula": "LaPt2CuZn", "space_group": "I-4m2", "property": "Bader charges", "method": {"name": "r²SCAN, with Bader's analysis of the density", "program": "our DFT code", "known_error": "In our tests on over 100 crystals, our DFT code's and VASP's mean charges of an element differed by 0.01 e in the median, and by about 0.3 e at most, in perchlorates, where our DFT code's match a calculation with all the electrons."}, "notes": ["A Bader charge is not an oxidation state: in a salt it's usually smaller, and in an alloy it also counts how the atoms share the space.", "Our own script averages the atoms' charges, and gives any maximum of the density on a bond between two like atoms of a non-metal or metalloid to those atoms.", "Electrons between the atoms, as in an electride, count as an atom's unless the density has a maximum there.", "The values leave out spin–orbit coupling."], "structure": {"cell": {"a": 4.025, "c": 11.692}, "sites": [["La", "2a", 0, 0, 0], ["Pt", "4e", 0, 0, 0.3855], ["Cu", "2c", 0, 0.5, 0.25], ["Zn", "2d", 0, 0.5, 0.75]], "relaxed_in": "r²SCAN", "starting_structure": "a calculated one from the Alexandria database"}, "values": {"mean_charges_e": {"La": 1.69, "Pt": -1.12, "Cu": 0.13, "Zn": 0.42}, "mean_basin_volumes_Å3": {"La": 20.4, "Pt": 23.5, "Cu": 13.8, "Zn": 13.5}}, "ground_state": {"method": "r²SCAN", "program": "our DFT code", "energy_above_hull_meV_per_atom": 56, "magnetic_order": "none"}, "run_times": {"this_property": ["Our DFT code, r²SCAN single point with Bader charges (5 atoms, 864 k-points): 19 s on 4 vCPUs (AMD EPYC)."]}}